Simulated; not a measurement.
{"formula": "Nb2O5", "space_group": "C2/m", "property": "Seebeck coefficient against doping and temperature", "of": {"carriers": "holes"}, "method": {"name": "Boltzmann equation at a constant relaxation time, on r²SCAN's bands with spin–orbit coupling", "program": "The DFT code and BoltzTraP2 26.3.1"}, "notes": ["BoltzTraP2 interpolated the bands from 318 k-points that symmetry leaves distinct, and misses further points near the edges by about 1 meV.", "Each mass is that of one parabolic band with as many holes and the same conductivity or Seebeck coefficient.", "The values without an axis are for grains of all orientations side by side. In so low a symmetry the axes are the conductivity's principal ones, which are found anew at each doping and temperature.", "While one sign of carrier conducts, the coefficient depends on how the relaxation time changes with energy, and not on its length. The second set of values has scattering in proportion to the density of states, which in doped crystals missed measurements by more, nearly always falling short, and sometimes had the wrong sign.", "Doping only moves the Fermi level in the static crystal's bands, which is crude at 10²¹ per cm³. Phonon drag and polarons are left out, and whether the crystal can be so doped or so heated isn't calculated.", "The remaining notes are on the crystal's structure and ground state.", "The gap in r²SCAN is typically 20 to 30% too narrow, by our tests."], "caution": "Some of these results are doubtful; see the notes after them.", "values": {"net_doping_per_cm3": [1e+18, 1e+19, 1e+20, 1e+21], "seebeck_coefficient_microvolt_per_K": {"300 K": [673, 475, 280, 118], "600 K": [776, 578, 381, 197], "900 K": [828, 630, 432, 240]}, "seebeck_coefficient_with_scattering_by_density_of_states_microvolt_per_K": {"300 K": [620, 423, 230, 61], "600 K": [720, 522, 326, 151], "900 K": [787, 589, 392, 208]}, "seebeck_coefficient_by_axis_microvolt_per_K": {"best conducting": {"300 K": [682, 484, 289, 124], "600 K": [783, 585, 388, 202], "900 K": [831, 633, 435, 240]}, "second": {"300 K": [653, 455, 259, 89], "600 K": [753, 555, 358, 180], "900 K": [825, 627, 430, 244]}, "third": {"300 K": [630, 433, 240, 98], "600 K": [733, 535, 339, 158], "900 K": [792, 594, 396, 208]}}, "conductivity_over_relaxation_time_1e18_per_ohm_m_s": {"300 K": [0.012, 0.12, 1.2, 10], "600 K": [0.01, 0.1, 1.0, 9.6], "900 K": [0.0095, 0.095, 0.94, 9.2]}, "conductivity_over_relaxation_time_by_axis_1e18_per_ohm_m_s": {"best conducting": {"300 K": [0.026, 0.26, 2.6, 25], "600 K": [0.024, 0.24, 2.4, 24], "900 K": [0.023, 0.23, 2.3, 23]}, "second": {"300 K": [0.0065, 0.064, 0.62, 4.6], "600 K": [0.0046, 0.046, 0.45, 3.9], "900 K": [0.0039, 0.039, 0.39, 3.7]}, "third": {"300 K": [0.0028, 0.028, 0.26, 1.7], "600 K": [0.0017, 0.017, 0.17, 1.4], "900 K": [0.0013, 0.013, 0.13, 1.2]}}, "fermi_level_below_the_valence_band_top_eV": {"300 K": [-0.14, -0.08, -0.02, 0.07], "600 K": [-0.34, -0.22, -0.1, 0.04], "900 K": [-0.56, -0.38, -0.2, -0.01]}, "conductivity_mass_in_electron_masses": {"300 K": [2.4, 2.4, 2.4, 2.7], "600 K": [2.8, 2.8, 2.8, 2.9], "900 K": [3.0, 3.0, 3.0, 3.1]}, "seebeck_mass_in_electron_masses": {"300 K": [4.0, 4.0, 4.0, 4.4], "600 K": [4.5, 4.5, 4.5, 4.7], "900 K": [4.5, 4.5, 4.5, 4.5]}, "highest_power_factor_over_relaxation_time_1e10_W_per_m_K2_s": {"300 K": 15, "600 K": 37, "900 K": 53}, "doping_at_that_power_factor_per_cm3": {"300 K": 1e+21, "600 K": 1e+21, "900 K": 1e+21}, "seebeck_coefficient_at_that_power_factor_microvolt_per_K": {"300 K": 118, "600 K": 197, "900 K": 240}, "gap_of_these_bands_eV": 2.73}, "structure": {"cell": {"a": 12.895, "b": 3.824, "c": 3.983, "beta": 90.7}, "sites": [["Nb", "4i", 0.1463, 0, 0.0664], ["O", "2a", 0, 0, 0], ["O", "4i", 0.1487, 0, 0.512], ["O", "4i", 0.3152, 0, 0.996]], "relaxed_in": "r²SCAN", "starting_structure": "a calculated one from the Materials Project"}, "ground_state": {"method": "r²SCAN", "program": "dft", "energy_above_hull_meV_per_atom": 8, "magnetic_order": "none"}, "notes_on_the_results": {"notes": ["The bands have a gap of 2.73 eV, against a gap of 2.73 eV without spin–orbit coupling.", "Within 0.3 eV of their top, the valence bands have maxima at the zone-boundary point k = (0.5, 0.5, −0.5) (2 valleys) and at a point near k = (0, 0.5, 0.5) (2 valleys, 0.10 eV lower). Here k is in the reciprocal axes of the conventional cell. Valleys with a barrier of under 15 meV between them count as one.", "The highest power factor is sought among the dopings of 10¹⁷ to 10²¹ per cm³ that give the coefficient the carriers' own sign, and leave the Fermi level within 0.5 eV of the gap. At 300, 600 and 900 K it is still rising at one of those limits.", "The remaining notes are on the crystal's structure and ground state.", "The crystal lies 8 meV per atom above another structure of this formula, a measured one (COD 1528678) in space group C2/c."], "on_the_method": {"known_error": "In our only tests with gaps over 1 eV in r²SCAN, on three oxides and TiCoSb, whose gaps reach 2.2 eV, it fell short of all 14 measured coefficients, typically by a third."}}, "run_times": {"this_property": ["r²SCAN+SOC single point with band energies, 3 runs (7 atoms, 100 k-points): from 5 s (bands at 39 k-points) to 13 s (bands at 203 k-points) on 16 vCPUs (AMD EPYC), summing to 26 s.", "BoltzTraP2, band interpolation and Boltzmann transport (7 atoms, 7 bands, 318 irreducible k-points): 5 s on 4 vCPUs (AMD EPYC).", "BoltzTraP2, band interpolation and search for valleys (7 atoms, 7 bands, 318 irreducible k-points): 4 s on 4 vCPUs (AMD EPYC).", "Together these used 7.5 vCPU-minutes."]}}